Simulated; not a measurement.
{"formula": "Ca3Ni6SiB2", "space_group": "R-3m", "property": "orbital make-up of the electronic states", "method": {"name": "r²SCAN, with Löwdin's projections of the states", "program": "our DFT code", "known_error": "In our tests on 61 crystals, our DFT code and VASP agreed within 0.05 eV on a centre and 1 point on a share nine times in ten, but another choice of orbitals often changes a share by 10 to 60% of itself, and typically moves a centre by 0.1 eV, or by 0.3 for an early metal's d and 0.7 for a metal's p."}, "notes": ["Our DFT code projects the states on free atoms' orbitals, made orthogonal by Löwdin's method, and our own script averages over energy, so counts and shares are approximate.", "A shell's centre is the mean energy of the middle 80% of its filled states, over all its element's atoms, and its marks are the means around their 10% and 90% points. Its count includes its share of the bonds, so a formally empty shell has one too.", "Energies are from the Fermi level, and states are counted down to −12 eV, or −17 for Si 3p and B 2p. A shell may have gaps between its marks, so its centre is a mean and needn't be a level. Weight in a distant band can pull a mark far out, and the centre too.", "Densities of states are of both spins, and are converged to about 5%, except beside narrow peaks and in dips. Those at the Fermi level are averaged over about 0.1 eV, so beside a steep edge they take in its tail.", "The rest of the states lies in shells that aren't named, such as most elements' outer s, or in no orbital, as between the atoms. Most metals' empty p shells aren't projected on, so their neighbours' counts and shares take in part of that weight.", "The empty d shell of Ca is projected on for the shares, and not for the counts.", "The d shell of Ca is wide enough to take in part of the neighbours' states, so its weight at the Fermi level can be too high."], "structure": {"cell": {"a": 5.191, "c": 20.586}, "sites": [["Ca", "3a", 0, 0, 0], ["Ca", "6c", 0, 0, 0.1447], ["Ni", "18h", 0.1625, 0.8375, 0.3988], ["Si", "3b", 0, 0, 0.5], ["B", "6c", 0, 0, 0.3293]], "relaxed_in": "r²SCAN", "starting_structure": "a calculated one, made by putting other elements into a structure from the Materials Project or the Crystallography Open Database and relaxing it with the learned potential PET-OMat"}, "values": {"filled_shells": {"Ni 3d": {"electrons_per_atom": 8.9, "centre_eV": -2.27, "lower_mark_eV": -4.0, "upper_mark_eV": -1.2}, "Si 3p": {"electrons_per_atom": 3.7, "centre_eV": -3.05, "lower_mark_eV": -5.2, "upper_mark_eV": -0.6}, "B 2p": {"electrons_per_atom": 2.9, "centre_eV": -4.28, "lower_mark_eV": -6.1, "upper_mark_eV": -1.3}}, "states_at_the_fermi_level_per_eV_per_atom": 0.39, "mean_states_per_eV_per_atom_in_ranges_from_the_fermi_level": {"−1.5 to 0 eV": 0.75, "−0.3 to 0 eV": 0.36, "0 to 0.3 eV": 0.55, "0 to 1.5 eV": 0.43}, "shares_at_the_fermi_level_percent": {"Ni 3d": 50, "Ca 3d": 16, "B 2p": 13, "Si 3p": 7, "the rest": 15}, "states_at_the_fermi_level_per_eV_per_atom_of_its_element": {"Ca 3d": 0.25, "Ni 3d": 0.39, "Si 3p": 0.31, "B 2p": 0.31}}, "ground_state": {"method": "r²SCAN", "program": "our DFT code", "energy_above_hull_meV_per_atom": 2, "magnetic_order": "none"}, "notes_on_the_results": {"notes": ["Within 1.5 eV of the Fermi level the density of states, per eV and atom and averaged over about 0.1 eV, is highest (2.72) at the lower end of that range. Within 1.5 eV of the Fermi level it is lowest (0.32) at −0.55 eV."]}, "run_times": {"this_property": ["Our DFT code, r²SCAN single point with density of states, 2 runs (12 atoms, 8×8×8 k-mesh, 15×15×15 k-mesh for the density of states): 35 to 36 s each on 16 vCPUs (AMD EPYC).", "Of these, the runs added for the analysis of the shells (methods run: r²SCAN) used 9.3 vCPU-minutes.", "Of these, the runs added for the analysis of the Fermi level (methods run: r²SCAN) used 9.6 vCPU-minutes.", "A calculation may also rest on runs that weren't added for it."]}}